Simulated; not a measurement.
{"formula": "NaSbH2Cl8", "space_group": "C2/m", "property": "spin–orbit splittings at the band edges", "method": {"name": "r²SCAN with spin–orbit coupling", "program": "dft", "known_error": "In our tests on 11 semiconductors with no atom heavier than tellurium, r²SCAN's split-off energies were typically 5% under the measured ones (in Carrier and Wei, arXiv:cond-mat/0403409), while its gaps are usually too narrow, and its spin splittings have had only one test against measurement (Sakano et al., arXiv:1205.3005)."}, "notes": ["The bands, and so the gap, were made self-consistent with spin–orbit coupling, with no atom moved.", "The crystal has an inversion, which with time reversal keeps every level twofold, so no band's spins are split.", "The remaining notes are on the crystal's structure and ground state.", "The gap of a halide in r²SCAN+rVV10 is typically 25 to 35% too narrow, by our tests."], "structure": {"cell": {"a": 9.911, "b": 7.491, "c": 7.718, "beta": 91.93}, "sites": [["Na", "2a", 0, 0, 0], ["Sb", "2c", 0, 0, 0.5], ["H", "4i", 0.2806, 0, 0.8133], ["Cl", "4i", 0.2396, 0, 0.5081], ["Cl", "4i", 0.2872, 0, 0.9818], ["Cl", "8j", 0.0019, 0.2278, 0.7193]], "relaxed_in": "r²SCAN+rVV10", "starting_structure": "a calculated one from the Alexandria database"}, "values": {"r²SCAN_gap_without_the_coupling_eV": 2.51, "r²SCAN_gap_with_the_coupling_eV": 2.51, "valence_top_at": "Γ", "conduction_bottom_at": "Γ", "valence_spin_splitting_meV": 0, "valence_spin_splitting_coefficient_α_eV_Å": 0, "conduction_spin_splitting_meV": 0, "conduction_spin_splitting_coefficient_α_eV_Å": 0}, "ground_state": {"method": "r²SCAN+rVV10", "program": "dft", "energy_above_hull_meV_per_atom": 5, "magnetic_order": "none"}, "notes_on_the_results": {"notes": ["Without the coupling, neither edge is a threefold level that lies clear of the other bands, so no split-off energy is given.", "The remaining notes are on the crystal's structure and ground state.", "The crystal's relaxation began in space group P-1 with 12 atoms in the primitive cell, and ended within 0.03 Å of the higher symmetry of space group C2/m."]}, "run_times": {"this_property": ["r²SCAN single point (12 atoms, 36 k-points): 11 s on 4 vCPUs (Intel Xeon).", "r²SCAN single point (12 atoms, 144 k-points): 16 s on 16 vCPUs (Intel Xeon).", "r²SCAN single point with band energies (12 atoms, 36 k-points, bands at 154 k-points): 17 s on 16 vCPUs (AMD EPYC).", "r²SCAN single point with band energies (12 atoms, 36 k-points, bands at 7 k-points): 9 s on 4 vCPUs (Intel Xeon).", "r²SCAN+SOC single point with band energies (12 atoms, 36 k-points, with a search for the band edges over many further k-points): 24 s on 16 vCPUs (Intel Xeon).", "Together these used 17 vCPU-minutes."]}}